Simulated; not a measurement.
{"formula": "CaMg7Al5", "space_group": "Imm2", "property": "electric field gradients and quadrupole couplings", "method": {"name": "r²SCAN", "program": "dft", "known_error": "In our tests on 74 crystals, 83 quadrupole couplings of various elements lay typically 10% from the measured ones, and within 25% four times in five, though small ones can be far off."}, "notes": ["The gradients are for atoms at rest. Vzz is the tensor's principal value of largest size. A coupling is the size of eQVzz/h, for the isotope's tabulated quadrupole moment Q (Stone, IAEA, INDC(NDS)-0833, 2021). A site's number counts its element's sites in the structure's order."], "caution": "Some of these results are doubtful; see the notes after them.", "structure": {"cell": {"a": 5.561, "b": 9.833, "c": 9.951}, "sites": [["Ca", "2a", 0, 0, 0], ["Mg", "2a", 0, 0, 0.3446], ["Mg", "2a", 0, 0, 0.641], ["Mg", "2b", 0, 0.5, 0.2697], ["Mg", "4d", 0, 0.2922, 0.4918], ["Mg", "4d", 0, 0.3507, 0.9898], ["Al", "2b", 0, 0.5, 0.7129], ["Al", "8e", 0.2496, 0.2448, 0.2407]], "relaxed_in": "r²SCAN", "starting_structure": "a calculated one from the Alexandria database"}, "values": {"sites": {"Ca": {"Vzz_1e21_V_per_m2": -0.75, "asymmetry": 0.43, "isotope": "43Ca", "quadrupole_coupling_size_MHz": 0.737, "highest_NQR_line_MHz": 0.155}, "Mg1": {"Vzz_1e21_V_per_m2": 0.41, "asymmetry": 0.97, "isotope": "25Mg", "quadrupole_coupling_size_MHz": 2.0, "highest_NQR_line_MHz": 0.531}, "Mg2": {"Vzz_1e21_V_per_m2": -0.1, "asymmetry": 0.96, "isotope": "25Mg", "quadrupole_coupling_size_MHz": 0.47, "highest_NQR_line_MHz": 0.125}, "Mg3": {"Vzz_1e21_V_per_m2": 0.66, "asymmetry": 0.5, "isotope": "25Mg", "quadrupole_coupling_size_MHz": 3.16, "highest_NQR_line_MHz": 0.908}, "Mg4": {"Vzz_1e21_V_per_m2": 0.73, "asymmetry": 0.26, "isotope": "25Mg", "quadrupole_coupling_size_MHz": 3.52, "highest_NQR_line_MHz": 1.04}, "Mg5": {"Vzz_1e21_V_per_m2": 0.29, "asymmetry": 0.48, "isotope": "25Mg", "quadrupole_coupling_size_MHz": 1.38, "highest_NQR_line_MHz": 0.398}, "Al1": {"Vzz_1e21_V_per_m2": 0.54, "asymmetry": 0.78, "Vzz_axis": "along c", "isotope": "27Al", "quadrupole_coupling_size_MHz": 1.92, "highest_NQR_line_MHz": 0.526}, "Al2": {"Vzz_1e21_V_per_m2": -0.48, "asymmetry": 0.67, "Vzz_axis": "at 40° to its shortest bond (to Al)", "isotope": "27Al", "quadrupole_coupling_size_MHz": 1.69, "highest_NQR_line_MHz": 0.471}}}, "ground_state": {"method": "r²SCAN", "program": "dft", "energy_above_hull_meV_per_atom": 24, "magnetic_order": "none"}, "notes_on_the_results": {"notes": ["At Al1, a coarser mesh of k-points changes the gradient by 8%.", "At Al2, a coarser mesh of k-points changes the gradient by 14%.", "By Löwdin's projections, Al1's p orbital along the axis of Vzz holds 1.10 electrons, and the two across it 0.83 each on average; Al2's p orbital along the axis of Vzz holds 0.96 electrons, and the two across it 1.04 each on average. These counts move charge from anions to cations, so they compare only between sites with like neighbours, and to about 0.03 electron. In our tests such counts followed large changes of a gradient, but not always those of about 10%.", "At Ca, Mg1, Mg2, Mg3, Mg4 and Mg5, a coarser mesh of k-points may change the gradient by up to a quarter, or by 0.04 × 10²¹ V/m² where it is small.", "Where the asymmetry is near 1, Vzz's sign and axis say little."]}, "run_times": {"this_property": ["r²SCAN single point with electric field gradients, 2 runs (13 atoms): 9 s (320 k-points) and 19 s (768 k-points) on 16 vCPUs (AMD EPYC).", "r²SCAN single point (13 atoms, 320 k-points): 11 s on 16 vCPUs (AMD EPYC).", "Together these used 10 vCPU-minutes."]}}